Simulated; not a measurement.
{"formula": "YSc2Au4In", "space_group": "R-3m", "property": "orbital make-up of the electronic states", "method": {"name": "r²SCAN, with Löwdin's projections of the states", "program": "our DFT code", "known_error": "In our tests on 61 crystals, our DFT code and VASP agreed within 0.05 eV on a centre and 1 point on a share nine times in ten, but another choice of orbitals often changes a share by 10 to 60% of itself, and typically moves a centre by 0.1 eV, or by 0.3 for an early metal's d and 0.7 for a metal's p."}, "notes": ["Our DFT code projects the states on free atoms' orbitals, made orthogonal by Löwdin's method, and our own script averages over energy, so counts and shares are approximate.", "A shell's centre is the mean energy of the middle 80% of its filled states, over all its element's atoms, and its marks are the means around their 10% and 90% points. Its count includes its share of the bonds, so a formally empty shell has one too.", "Energies are from the Fermi level, and states are counted down to −12 eV, or −17 for Y 4d, Sc 3d, In 5s and In 5p. A shell may have gaps between its marks, so its centre is a mean and needn't be a level. Weight in a distant band can pull a mark far out, and the centre too.", "Densities of states are of both spins, and are converged to about 5%, except beside narrow peaks and in dips. Those at the Fermi level are averaged over about 0.1 eV, so beside a steep edge they take in its tail.", "The rest of the states lies in shells that aren't named, such as most elements' outer s, or in no orbital, as between the atoms. Most metals' empty p shells aren't projected on, so their neighbours' counts and shares take in part of that weight.", "The d shells of Y and Sc are wide enough to take in part of the neighbours' states, so their weight in the filled states and at the Fermi level can be too high.", "These states are calculated without spin–orbit coupling, which would split Au 5d and In 5p."], "structure": {"cell": {"a": 4.755, "c": 25.076}, "sites": [["Y", "3a", 0, 0, 0], ["Sc", "6c", 0, 0, 0.2422], ["Au", "6c", 0, 0, 0.1187], ["Au", "6c", 0, 0, 0.3849], ["In", "3b", 0, 0, 0.5]], "relaxed_in": "r²SCAN", "starting_structure": "a calculated one from the Alexandria database"}, "values": {"filled_shells": {"Y 4d": {"electrons_per_atom": 2.2, "centre_eV": -2.91, "lower_mark_eV": -6.1, "upper_mark_eV": -0.5}, "Sc 3d": {"electrons_per_atom": 1.9, "centre_eV": -2.48, "lower_mark_eV": -6.0, "upper_mark_eV": -0.3}, "Au 5d": {"electrons_per_atom": 9.6, "centre_eV": -5.23, "lower_mark_eV": -6.1, "upper_mark_eV": -4.1}, "In 5s": {"electrons_per_atom": 1.3, "centre_eV": -6.09, "lower_mark_eV": -8.8, "upper_mark_eV": -1.7}, "In 5p": {"electrons_per_atom": 2.7, "centre_eV": -3.41, "lower_mark_eV": -6.8, "upper_mark_eV": -0.6}}, "states_at_the_fermi_level_per_eV_per_atom": 0.46, "mean_states_per_eV_per_atom_in_ranges_from_the_fermi_level": {"−1.5 to 0 eV": 0.46, "−0.3 to 0 eV": 0.38, "0 to 0.3 eV": 0.61, "0 to 1.5 eV": 0.81}, "shares_at_the_fermi_level_percent": {"Sc 3d": 40, "Y 4d": 21, "Au 5d": 8, "In 5p": 6, "In 5s": 1, "the rest": 24}, "states_at_the_fermi_level_per_eV_per_atom_of_its_element": {"Y 4d": 0.76, "Sc 3d": 0.74, "Au 5d": 0.075, "In 5s": 0.027, "In 5p": 0.22}}, "ground_state": {"method": "r²SCAN", "program": "our DFT code", "energy_above_hull_meV_per_atom": 96, "magnetic_order": "none"}, "notes_on_the_results": {"notes": ["Within 1.5 eV of the Fermi level the density of states, per eV and atom and averaged over about 0.1 eV, is highest (1.28) at +1.35 eV. Within 1.5 eV of the Fermi level it is lowest (0.30) at −0.40 eV."]}, "run_times": {"this_property": ["Our DFT code, r²SCAN single point with density of states (8 atoms, 9×9×9 k-mesh, 16×16×16 k-mesh for the density of states): 31 s on 16 vCPUs (AMD EPYC)."]}}